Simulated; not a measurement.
{"formula": "Ta2Pd3Pt2", "space_group": "C2/m", "property": "optical response and colour of a metal", "method": {"name": "r²SCAN", "program": "dft", "known_error": "In our tests on 21 metals, its reflectance near 633 nm missed the measured one by 4 percentage points in the median, but by 19 to 28 in copper, TiN and AuAl₂, and in an earlier test by 38 in VN."}, "notes": ["The spectrum is that of independent particles, without local fields or spin–orbit coupling. The free electrons' damping isn't calculated, but taken as 0.1 eV. The transitions between bands are smeared by 0.1 eV, and their lifetimes, which would smooth peaks and dips, are left out.", "A reflectance is a flat surface's at normal incidence, and the colour is that of its mirror reflection in daylight. They and ε are means over polarisations. The film is free-standing and has that mean ε, and the sunlight is AM1.5G. The sphere is far smaller than the wavelength, and a value for a range is a mean over photon energy.", "The lowest plasmon is taken as the first energy at which ε₁ rises through zero with an ε₂ under 2, or under 5 if that zero is sharp. The strongest peak of energy loss can lie far higher. Over 8 eV ε₁ often grazes zero, so the plasmon can be many eV wide, and another zero could have counted. Its energy hasn't been tested against measurement."], "values": {"unscreened_plasma_energy_of_free_electrons_eV": 3.52, "least_unscreened_plasma_energy_over_polarisations_eV": 2.61, "polarisation_of_plasmon_and_onset": "in the direction in which the crystal conducts best", "lowest_plasmon_eV": 23.24, "interband_onset_eV": null, "reflectance_percent": {"450 nm": 54, "550 nm": 51, "633 nm": 52, "650 nm": 53}, "permittivity_at_633_nm": {"ε1": 13, "ε2": 25}, "interband_ε2": {"0.5 eV": 33, "0.75 eV": 24, "1 eV": 22, "1.25 eV": 22, "1.5 eV": 23, "2 eV": 24, "3 eV": 28, "5 eV": 11}, "colour_CIELAB": {"L*": 77, "a*": 2, "b*": -3, "C*": 4}, "sunlight_absorbed_by_an_opaque_piece_percent": 47, "daylight_through_a_10_nm_film_percent": 18, "width_of_hyperbolic_range_eV": 0.0, "absorption_of_a_small_sphere_in_water_um2_per_um3": {"400 to 700 nm": 7.4, "700 to 1350 nm": 3.6}, "mean_interband_ε2_from_800_to_2500_nm": 24}, "structure": {"cell": {"a": 9.001, "b": 3.806, "c": 6.378, "beta": 96.78}, "sites": [["Ta", "4i", 0.419, 0, 0.2771], ["Pd", "2a", 0, 0, 0], ["Pd", "4i", 0.288, 0, 0.8626], ["Pt", "4i", 0.1368, 0, 0.4283]], "relaxed_in": "r²SCAN", "starting_structure": "a guess, made by putting other elements into another crystal's structure, and relaxing or resizing it with learned potentials"}, "ground_state": {"method": "r²SCAN", "program": "dft", "energy_above_hull_meV_per_atom": 9, "magnetic_order": "none"}, "notes_on_the_results": {"notes": ["The free electrons' plasma energy is 3.52 eV (4.1 along b, 3.6 at 24° from c and 2.6 at 17° from a). The plasmon is given for light polarised in the direction in which the crystal conducts best. That polarisation's ε₁ first rises through zero at 0.78 eV, but with an ε₂ of 25 that is too damped to count as a plasmon. The lowest zero that is sharp, or has little loss, is the plasmon at 23.24 eV.", "Up to 8 eV, the mean ε₂ of the transitions between bands has local peaks of 26 at 1.8 eV and 28 at 3.1 eV. For light polarised in the direction in which the crystal conducts best, the ε₂ of the transitions between bands is already over 1 at 0.3 eV, the lowest energy that is looked at, so no onset is given. A clear window, in which it stays under 1 just above the plasmon, is looked for only where the plasmon lies under 5 eV.", "At 633 nm, depending on the polarisation, the reflectance runs from 49 to 58%, a contrast of 9 points.", "The absorption of a small sphere of it in water has no strong, clear peak between 0.5 and 5 eV, but rises to 48 μm² per μm³ by 5 eV. The sphere's plasmon needs ε₁ near −3.5 and a small ε₂.", "From 3.28 eV to 3.72 eV, ε₁ is negative for one polarisation and positive for another, and that is the widest of several such stretches. But to count as hyperbolic it has to be larger in size than ε₂ in both, and no such range is 0.05 eV wide. Within that stretch it comes nearest at 3.56 eV, where ε is −2.4 + 23i along c and 2.9 + 28i perpendicular to the bc plane."]}, "run_times": {"this_property": ["r²SCAN single point with independent-particle optics (7 atoms, 576 k-points, 129 bands, k·p interpolation between the k-points): 3.0 min on 4 vCPUs (AMD EPYC)."]}}